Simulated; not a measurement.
{"formula": "Ca6Sn2ON", "space_group": "Fm-3m", "property": "plasma frequency and Fermi velocity", "method": {"name": "r²SCAN", "program": "The DFT code and BoltzTraP2 26.3.1", "known_error": "In our tests on 28 metals, its plasma frequencies missed the measured ones by 13% in the median and were mostly too high, most of all in the magnets Fe and FeSn, at 1.7 and 2.6 times the measured."}, "notes": ["BoltzTraP2 interpolated the bands from 104 irreducible k-points. The sums over the Fermi surface are at 300 K, without spin–orbit coupling. The plasma frequency is Drude's, unscreened. All electrons are taken to have one mean free path λ, which isn't calculated. Correlations that make electrons heavier are left out."], "values": {"plasma_frequency_eV": 2.93, "rms_fermi_velocity_1e5_m_per_s": 3.95, "resistivity_times_mean_free_path_1e-16_ohm_m2": 26.4}, "structure": {"cell": {"a": 9.696}, "sites": [["Ca", "24e", 0.2522, 0, 0], ["Sn", "8c", 0.25, 0.25, 0.25], ["O", "4a", 0, 0, 0], ["N", "4b", 0.5, 0.5, 0.5]], "relaxed_in": "r²SCAN", "starting_structure": "a calculated one from the Materials Project"}, "ground_state": {"method": "r²SCAN", "program": "dft", "energy_above_hull_meV_per_atom": 0, "magnetic_order": "none"}, "notes_on_the_results": {"notes": ["On their own k-mesh, these sums have 0.48 states per eV and atom at the Fermi level."]}, "run_times": {"this_property": ["r²SCAN single point with band energies (10 atoms, 6×6×6 k-mesh, bands at 20 k-points): 12 s on 4 vCPUs (AMD EPYC).", "r²SCAN single point with band energies, 3 runs (10 atoms, 6×6×6 k-mesh): from 10 s (bands at 104 k-points) to 25 s (bands at 320 k-points) on 16 vCPUs (AMD EPYC), summing to 55 s.", "BoltzTraP2, band interpolation and Boltzmann transport, 3 runs (10 atoms, 3 bands): from 5 s (20 irreducible k-points) to 5 s (104 irreducible k-points) on 4 vCPUs (AMD EPYC), summing to 15 s.", "Together these used 16 vCPU-minutes."]}}